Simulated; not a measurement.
{"formula": "Rb2CoCl4", "space_group": "Pnma", "property": "band gap and magnetic moments under pressure", "method": {"name": "r²SCAN+U+rVV10 (U = 2.3 eV on Co), from cells of slightly less and more volume with the shape and atoms relaxed, at 0 K", "program": "dft", "known_error": "In our tests of r²SCAN on nine mostly stiff crystals without moments, the gap's dE/d ln V was on average 1.0 eV from the measured one and its dE/dP 7 meV per GPa, though a soft crystal's error per GPa can be many times that, and those tests say nothing of a magnet's slopes."}, "notes": ["The remaining notes are on the crystal's structure and ground state.", "In our tests on five chlorides and bromides, the gap in r²SCAN with a U was up to 1.5 eV too narrow.", "r²SCAN+U+rVV10 can choose the wrong magnetic order, or give one to a crystal that really has none."], "caution": "Some of these results are doubtful; see the notes after them.", "values": {"gap_slope_with_pressure_meV_per_GPa": -67.6, "gap_slope_with_log_volume_eV": 1.1, "least_direct_gap_slope_with_log_volume_eV": 0.99, "log_moment_slope_with_log_volume": 0.0, "hydrostatic_bulk_modulus_GPa": 16.2}, "structure": {"cell": {"a": 9.249, "b": 7.089, "c": 12.511}, "sites": [["Rb", "4c", 0.019, 0.25, 0.1742], ["Rb", "4c", 0.3724, 0.25, 0.9132], ["Co", "4c", 0.2747, 0.25, 0.5755], ["Cl", "4c", 0.1839, 0.25, 0.4068], ["Cl", "4c", 0.5186, 0.25, 0.5914], ["Cl", "8d", 0.1767, -0.0064, 0.6539]], "relaxed_in": "r²SCAN+U+rVV10 (U = 2.3 eV on Co)", "starting_structure": "a measured one from the Crystallography Open Database"}, "ground_state": {"method": "r²SCAN+U+rVV10", "program": "dft", "energy_above_hull_meV_per_atom": 1, "band_gap_eV": 3.54, "magnetic_order": "ferrimagnetic", "kind_of_order_is_decided_in_this_method": false}, "notes_on_the_results": {"notes": ["With 2% less and more volume (steps of 0.02 in ln V), and the shape and atoms relaxed, in the same magnetic order, the pressure changes by +0.35 and −0.30 GPa, which is a bulk modulus of 16.2 GPa. Each 1% of volume changes a by 0.17%, b by 0.32% and c by 0.50%.", "The r²SCAN+U+rVV10 gap changes by −23 meV when squeezed and by +21 meV when stretched, so dE/d ln V is 1.10 eV and dE/dP is −67.6 meV per GPa.", "The least direct gap changes by −21 meV when squeezed and by +19 meV when stretched, so its dE/d ln V is 0.99 eV and its dE/dP is −61.3 meV per GPa.", "The integral of the spin density's size, which is 0.43 μB per atom, changes by −0.01% when squeezed and by +0.01% when stretched, so d ln m/d ln V is 0.00. The net moment doesn't change.", "Its elastic constants didn't settle whether the structure is mechanically stable, and these results are for it with its symmetry kept.", "A slope of under 1 eV in the volume is within the method's error, so even its sign is unsure.", "The remaining notes are on the crystal's structure and ground state.", "An atom of Co has a shortest bond of 2.26 Å, against 2.08 in the starting structure.", "The magnetic order is undecided, since the lowest states are too close to rank with confidence.", "The gap depends on the order: in r²SCAN+U+rVV10 and on the same k-points, another state, with opposed spins and no net moment, has a gap that is 0.07 eV wider."]}, "run_times": {"this_property": ["r²SCAN+U+rVV10 relaxation in a fixed cell, 7 runs (28 atoms, 48 k-points, spin-polarised): from 82 s (2 steps) to 3.4 min (4 steps) on 16 vCPUs (AMD EPYC), summing to 17 min.", "r²SCAN+U+rVV10 single point with band energies, 3 runs (28 atoms, 48 k-points, bands at 22 k-points, spin-polarised): 70 to 85 s each on 16 vCPUs (AMD EPYC), summing to 3.8 min.", "Together these used 5.5 vCPU-hours."]}}